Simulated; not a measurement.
{"formula": "Mg4B6O13", "space_group": "I-43m", "property": "refractive index and optical absorption", "method": {"name": "r²SCAN by independent particles, moved to HSE06's gap, without excitons, local fields, phonons or spin–orbit coupling", "program": "dft", "known_error": "In our tests on 54 crystals with direct gaps over 1.2 eV, it missed the refractive index measured below the gap by 3% on average, while Abbe numbers were about a quarter too high, and absorption near the edge was often only half the measured."}, "notes": ["The onsets share the error of HSE06's gap. In our tests on 19 crystals other than halides to which it gave over 6 eV, HSE06 missed the measured gap, mostly an edge of absorption, by 0.65 eV on average, and was usually too narrow.", "The remaining notes are on the crystal's structure and ground state.", "The gap in r²SCAN is typically 20 to 30% too narrow, by our tests."], "values": {"refractive_index_at_long_wavelengths": 1.62, "electronic_permittivity": 2.61, "refractive_index_at_589_nm": 1.63, "abbe_number": 85, "onset_of_direct_absorption_at_1_per_μm_eV": 7.44, "onset_above_band_gap_eV": 0.7, "onset_of_direct_absorption_at_10_per_μm_eV": 7.65, "direct_absorption_at_589_nm_per_μm": 0, "efficiency_of_an_ideal_solar_cell_0.5_μm_thick_by_direct_absorption_percent": 0.0}, "structure": {"cell": {"a": 7.48}, "sites": [["Mg", "8c", 0.1552, 0.1552, 0.1552], ["B", "12d", 0.25, 0.5, 0], ["O", "2a", 0, 0, 0], ["O", "24g", 0.1408, 0.1408, 0.4164]], "relaxed_in": "r²SCAN", "starting_structure": "a guess, made by putting other elements into another crystal's structure, and relaxing or resizing it with learned potentials"}, "ground_state": {"method": "r²SCAN", "program": "dft", "energy_above_hull_meV_per_atom": 19, "magnetic_order": "none"}, "notes_on_the_results": {"notes": ["Every transition is moved up by 1.17 eV, which makes the least direct gap 6.96 eV, as in HSE06. The band gap in HSE06 is 6.74 eV, and without phonons nothing is absorbed between the two.", "The transition across r²SCAN's least direct gap, at Γ, is forbidden or nearly so: its Kane energy 2|p|²/m is under 0.01 eV. The first transition at that point whose mean Kane energy is 1 eV or more lies 0.49 eV higher.", "Direct absorption that is under 1 per μm, but can still matter in a thick piece, begins at the least direct gap of 6.96 eV.", "Up to 14 eV, the mean ε₂, smoothed, has 6 peaks, of which the lowest in energy and the most prominent are 0.88 at 8.1 eV, 1.5 at 9.0 eV, 2.0 at 11.7 eV and 2.7 at 12.6 eV."]}, "run_times": {"this_property": ["HSE06 single point with band energies (23 atoms, 3×3×3 k-mesh, bands at 3 k-points): 27 s on 16 vCPUs (AMD EPYC).", "r²SCAN single point with independent-particle optics, 2 runs (23 atoms, 5×5×5 k-mesh): 13 s (1 k-point for the optics, 40 empty bands) and 93 s (57 empty bands) on 4 vCPUs (AMD EPYC).", "Together these used 14 vCPU-minutes."]}}